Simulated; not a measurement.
{"formula": "HgSe", "space_group": "Pmmn", "property": "Bader charges", "method": {"name": "r²SCAN+rVV10, with Bader's analysis of the density", "program": "our DFT code", "known_error": "In our tests on over 100 crystals, our DFT code's and VASP's mean charges of an element differed by 0.01 e in the median, and by about 0.3 e at most, in perchlorates, where our DFT code's match a calculation with all the electrons."}, "notes": ["A Bader charge is not an oxidation state: in a salt it's usually smaller, and in an alloy it also counts how the atoms share the space.", "Our own script averages the atoms' charges, and gives any maximum of the density on a bond between two like atoms of a non-metal or metalloid to those atoms.", "Electrons between the atoms, as in an electride, count as an atom's unless the density has a maximum there.", "The values leave out spin–orbit coupling."], "caution": "The crystal's structure or ground state is in some doubt; see the notes after the results.", "values": {"mean_charges_e": {"Hg": 0.39, "Se": -0.39}, "mean_basin_volumes_Å3": {"Hg": 26.3, "Se": 29.5}}, "structure": {"origin_choice": 2, "cell": {"a": 4.344, "b": 12.876, "c": 5.981}, "sites": [["Hg", "2a", 0.25, 0.25, 0.0054], ["Hg", "4e", 0.25, 0.6089, 0.577], ["Se", "2b", 0.25, 0.75, 0.263], ["Se", "4e", 0.25, 0.064, 0.1987]], "relaxed_in": "r²SCAN+rVV10", "starting_structure": "a calculated one from the Alexandria database"}, "ground_state": {"method": "r²SCAN+rVV10", "program": "our DFT code", "energy_above_hull_meV_per_atom": 77, "magnetic_order": "none"}, "notes_on_the_results": {"notes": ["The remaining notes are on the crystal's structure and ground state.", "The crystal's relaxation moved far from the starting structure.", "The crystal lies 77 meV per atom above another structure of this formula, one from the Materials Project in space group P3_221.", "Another structure of this formula, a measured one (COD 9000047) in space group F-43m, lies 53 meV per atom below the crystal.", "The ground state's bands, in r²SCAN+rVV10, touch or overlap only slightly, and that functional can close a real gap."]}, "run_times": {"this_property": ["Our DFT code, r²SCAN+rVV10 single point with Bader charges (12 atoms, 270 k-points): 20 s on 16 vCPUs (AMD EPYC)."]}}